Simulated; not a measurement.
{"formula": "HgCdSe2", "space_group": "Pmn2_1", "property": "effective masses", "method": {"name": "r²SCAN+rVV10 without spin–orbit coupling or phonons, as the bare bands' conductivity masses, averaged over each edge's carriers at 300 K", "program": "The DFT code and BoltzTraP2 26.3.1"}, "notes": ["A carrier's mass is the harmonic mean over directions.", "The distance to the next band is the least at one k-point, among the states within 0.1 eV of the edge.", "A density-of-states mass gives the effective density of states at 300 K, and can lie under the conductivity mass where a band isn't parabolic.", "Spin–orbit coupling on its heavy atoms can change the masses markedly.", "The remaining notes are on the crystal's structure and ground state.", "The ground state's two gaps alone don't show whether spin–orbit coupling has inverted the bands."], "caution": "Some of these results are doubtful; see the notes after them.", "structure": {"cell": {"a": 4.334, "b": 7.478, "c": 7.086}, "sites": [["Hg", "2a", 0, 0.085, 0], ["Cd", "2a", 0, 0.4171, 0.4987], ["Se", "2a", 0, 0.0841, 0.6236], ["Se", "2a", 0, 0.4206, 0.1254]], "relaxed_in": "r²SCAN+rVV10", "starting_structure": "a calculated one from the Alexandria database"}, "values": {"electron_mass_mₑ": 0.035, "electron_masses_by_direction_mₑ": {"along a": 0.031, "along b": 0.035, "along c": 0.039}, "electron_density_of_states_mass_mₑ": 0.028, "effective_density_of_conduction_states_at_300_K_per_cm3": 1.2e+17, "conduction_bottom_at": "Γ", "distance_to_the_next_conduction_band_eV": 1.52, "hole_mass_mₑ": 0.8, "hole_masses_by_direction_mₑ": {"along a": 0.54, "along b": 0.94, "along c": 1.2}, "hole_density_of_states_mass_mₑ": 0.99, "effective_density_of_valence_states_at_300_K_per_cm3": 2.5e+19, "valence_top_at": "Γ", "distance_to_the_next_valence_band_eV": 0.0}, "ground_state": {"method": "r²SCAN+rVV10", "program": "dft", "energy_above_hull_meV_per_atom": 18, "magnetic_order": "none"}, "notes_on_the_results": {"notes": ["The gap of these bands, 0.15 eV, is well under HSE06's with spin–orbit coupling, 0.53, so a light band's mass is probably too light.", "The remaining notes are on the crystal's structure and ground state.", "In r²SCAN+rVV10, a gap as narrow as this crystal's is often half the real one, or less."], "on_the_method": {"known_error": "These bands' gap is far from HSE06's, which our tests don't cover, and a light band's mass can then be off by a factor of two or more."}}, "run_times": {"this_property": ["r²SCAN+rVV10 single point with band energies (8 atoms, 90 k-points, bands at 52 k-points): 30 s on 4 vCPUs (AMD EPYC).", "r²SCAN+rVV10 single point with band energies, 5 runs (8 atoms, 90 k-points): from 14 s (bands at 150 k-points) to 23 s (bands at 320 k-points) on 16 vCPUs (AMD EPYC), summing to 86 s.", "BoltzTraP2, band interpolation and Boltzmann transport (8 atoms, 5 bands, 378 irreducible k-points): 13 s on 4 vCPUs (AMD EPYC).", "Together these used 26 vCPU-minutes."]}}